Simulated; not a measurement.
{"formula": "RbSnPS4", "space_group": "P2_1/m", "property": "spin–orbit splittings at the band edges", "method": {"name": "r²SCAN with spin–orbit coupling", "program": "dft", "known_error": "In our tests on 11 semiconductors with no atom heavier than tellurium, r²SCAN's split-off energies were typically 5% under the measured ones (in Carrier and Wei, arXiv:cond-mat/0403409), while its gaps are usually too narrow, and its spin splittings have had only one test against measurement (Sakano et al., arXiv:1205.3005)."}, "notes": ["The bands, and so the gap, were made self-consistent with spin–orbit coupling, with no atom moved.", "The crystal has an inversion, which with time reversal keeps every level twofold, so no band's spins are split.", "Coordinates of k are in the reciprocal axes of the conventional cell.", "The remaining notes are on the crystal's structure and ground state.", "The gap in r²SCAN+rVV10 is typically 20 to 30% too narrow, by our tests."], "values": {"r²SCAN_gap_without_the_coupling_eV": 2.04, "r²SCAN_gap_with_the_coupling_eV": 2.0, "valence_top_at": "near k = (0.5, 0.29, 0)", "conduction_bottom_at": "near k = (0.5, 0.39, 0)", "valence_spin_splitting_meV": 0, "valence_spin_splitting_coefficient_α_eV_Å": 0, "conduction_spin_splitting_meV": 0, "conduction_spin_splitting_coefficient_α_eV_Å": 0}, "structure": {"cell": {"a": 6.234, "b": 6.602, "c": 9.364, "beta": 111.78}, "sites": [["Rb", "2e", 0.1626, 0.25, 0.4138], ["Sn", "2e", 0.2824, 0.25, 0.9953], ["P", "2e", 0.6937, 0.25, 0.7987], ["S", "2e", 0.8759, 0.25, 0.0362], ["S", "2e", 0.9223, 0.25, 0.6918], ["S", "4f", 0.5095, 0.4985, 0.2562]], "relaxed_in": "r²SCAN+rVV10", "starting_structure": "a calculated one from the Alexandria database"}, "ground_state": {"method": "r²SCAN+rVV10", "program": "dft", "energy_above_hull_meV_per_atom": 13, "magnetic_order": "none"}, "notes_on_the_results": {"notes": ["Without the coupling, neither edge is a threefold level that lies clear of the other bands, so no split-off energy is given.", "The remaining notes are on the crystal's structure and ground state.", "The crystal lies 13 meV per atom above another structure of this formula, one built by analogy with a form of KSnPS₄, in space group P2_1/c."]}, "run_times": {"this_property": ["r²SCAN single point (14 atoms, 24 k-points): 9 s on 4 vCPUs (Intel Xeon).", "r²SCAN single point (14 atoms, 120 k-points): 5 s on 16 vCPUs (Intel Xeon).", "r²SCAN single point with band energies, 3 runs (14 atoms, 24 k-points): from 12 s (bands at 77 k-points) to 14 s (bands at 53 k-points) on 16 vCPUs (Intel Xeon), summing to 38 s.", "r²SCAN+SOC single point with band energies (14 atoms, 24 k-points, with a search for the band edges over many further k-points): 24 s on 16 vCPUs (Intel Xeon).", "Together these used 18 vCPU-minutes."]}}